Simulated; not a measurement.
{"formula": "Cu2MgSiSe2S2", "space_group": "Fmm2", "property": "point defect", "of": {"defect": "interstitial H"}, "method": {"name": "HSE06 supercell at one k-point, with the atoms held where r²SCAN left them after a search in PBEsol, and corrected for its size", "program": "VASP 6.6.1, with our DFT code for the band gap and the permittivities, and pydefect 0.10.1 for the correction", "known_error": "Hydrogen's levels were 0.09 eV from measured ones on average in eight semiconductors."}, "notes": ["Charges from +1 to −1 were calculated, in a supercell of 48 atoms whose images lie 10.2 Å apart. There, at one mean-value k-point, away from Γ, VASP relaxed twelve defect structures with PBEsol, and then, with r²SCAN, the best at each charge that the defect held. A relaxation stops, often at its first step in the second functional, once it is predicted to gain under 4 meV more in the first or 8 meV in the second, and that gain is counted. One that runs out of steps may have up to 50 meV left. The size correction (after Kumagai and Oba) uses a static permittivity of 8.5 to 8.9 by axis.", "Only its likeliest places were calculated, so a lower one may have been missed. Only the nearest neighbours are listed, so longer bonds may be left out.", "The remaining notes are on the crystal's structure and ground state.", "r²SCAN puts Cu's and Ag's filled d levels too high, so such a compound's gap is typically 0.6 to 1.1 eV too narrow, and can close."], "caution": "Some of these results are doubtful; see the notes after them.", "structure": {"cell": {"a": 7.811, "b": 7.832, "c": 10.548}, "sites": [["Cu", "8b", 0.25, 0.25, 0], ["Mg", "4a", 0, 0, 0.2234], ["Si", "4a", 0, 0, 0.7328], ["Se", "8c", 0, 0.2318, 0.864], ["S", "8d", 0.2214, 0, 0.6101]], "relaxed_in": "r²SCAN", "starting_structure": "a calculated one from the Open Quantum Materials Database"}, "values": {"host_band_gap_eV": 2.41, "stable_charges": [1, -1], "transition_levels": [{"charges": "+1/-1", "above_valence_band_eV": 1.02, "below_conduction_band_eV": 1.39}]}, "ground_state": {"method": "r²SCAN", "program": "our DFT code", "energy_above_hull_meV_per_atom": 25, "magnetic_order": "none"}, "notes_on_the_results": {"notes": ["VASP then ran HSE06 on four of the defect's structures and on the perfect cell, with the atoms held. Those are the states that were stable in r²SCAN or might become so, and the hybrid hasn't tested any other charge. The valence-band top is the perfect cell's highest level, moved by r²SCAN's step from its k-point to the true top, and the gap of 2.4 eV is HSE06's by our DFT code.", "As the Fermi level rises through the gap, the defect's charge goes from +1 to −1. (+1/−1) lies 1.02 eV above the valence-band top and 1.39 eV below the conduction-band bottom. It takes more than one electron at once (negative U), and there the charge 0 lies 0.18 eV higher.", "Counting from the valence-band top, the study from r²SCAN's energies, in the same gap, has (+1/−1) at 1.01 eV.", "At a charge of +1, it has 1 S at 1.40 Å, and one Cu atom has moved 0.7 Å away from it. At a charge of −1, it has 1 Si at 1.53 Å and 1 Mg at 2.04 Å.", "HSE06 often makes so wide a gap too narrow, by a few tenths of an eV or, in the widest, by over 2 eV, so levels may lie further from one edge or both than is given, and one just inside the true gap may be missed."]}, "run_times": {"this_property": ["Our DFT code, r²SCAN single point (8 atoms, 4×4×4 k-mesh): 8 s on 4 vCPUs (AMD EPYC).", "Our DFT code, HSE06 single point with band energies (8 atoms, 4×4×4 k-mesh, bands at 3 k-points): 46 s on 16 vCPUs (AMD EPYC).", "Our DFT code, r²SCAN single point with band energies (8 atoms, 128 k-points, bands at 4 k-points): 9 s on 4 vCPUs (AMD EPYC).", "Our DFT code, r²SCAN DFPT Γ-point phonons, permittivity and Born charges with their ground state (8 atoms, 96 k-points, further k-points of its own for the field's response): 42 s on 16 vCPUs (AMD EPYC).", "pydefect, finite-size charge corrections, 17 runs: 2 to 4 s each on 4 vCPUs (AMD EPYC), summing to 48 s.", "Its runs, timed or not, include those on the perfect crystal, and the semilocal search for the defect's structures."]}}